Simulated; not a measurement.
{"formula": "BaY2O4", "space_group": "Fd-3m", "property": "electronic permittivity and Born charges", "method": {"name": "HSE06 perturbation theory, with the ions held, on the structure from r²SCAN", "program": "dft", "known_error": "In our tests of HSE06 on 19 crystals without moments, the electronic permittivity was typically 2% from the measured one, and at worst 35% too low."}, "notes": ["The indices and the reflectance, at normal incidence, hold well below the gap and above the vibrations, and the polarisability is by Clausius and Mossotti's relation.", "Tensors have x along a and y in the plane of a and b, and a Born tensor is that of the atom at its site's listed position, with a row for each direction of the field.", "The structure's stability wasn't tested in HSE06.", "The remaining notes are on the crystal's structure and ground state.", "The gap in r²SCAN is typically 20 to 30% too narrow, by our tests."], "caution": "The crystal's structure or ground state is in some doubt; see the notes after the results.", "values": {"electronic_permittivity": 3.45, "refractive_index": 1.86, "principal_refractive_indices": [1.856, 1.856, 1.856], "birefringence": 0.0, "reflectance_below_the_gap": 0.09, "electronic_polarisability_Å3_per_formula_unit": 13.2, "electronic_permittivity_tensor": [[3.45, 0, 0], [0, 3.45, 0], [0, 0, 3.45]], "born_charges_e": [{"site": "Ba", "mean": 2.68}, {"site": "Y", "mean": 3.59, "tensor": [[3.59, 0.57, 0.57], [0.57, 3.59, 0.57], [0.57, 0.57, 3.59]]}, {"site": "O", "mean": -2.46, "tensor": [[-2.46, -0.07, -0.07], [-0.07, -2.46, -0.07], [-0.07, -0.07, -2.46]]}]}, "structure": {"origin_choice": 2, "cell": {"a": 9.956}, "sites": [["Ba", "8a", 0.125, 0.125, 0.125], ["Y", "16d", 0.5, 0.5, 0.5], ["O", "32e", 0.2706, 0.2706, 0.2706]], "relaxed_in": "r²SCAN", "starting_structure": "a calculated one from the Open Quantum Materials Database"}, "ground_state": {"method": "r²SCAN", "program": "dft", "energy_above_hull_meV_per_atom": 31, "magnetic_order": "none"}, "notes_on_the_results": {"notes": ["The remaining notes are on the crystal's structure and ground state.", "The crystal lies 31 meV per atom above another structure of this formula, one from the Materials Project in space group Pnma."]}, "run_times": {"this_property": ["HSE06 single point (14 atoms, 2×2×2 k-mesh): 6 s on 16 vCPUs (AMD EPYC).", "HSE06 DFPT permittivity and Born charges with their ground state (14 atoms, 2×2×2 k-mesh, 2×2×2 k-mesh for the field's response in a reduced basis, 6×6×6 k-mesh for the sum of the electric susceptibility, 2×2×2 k-mesh for the exact exchange in that response): 5.8 min on 16 vCPUs (AMD EPYC).", "Together these used 94 vCPU-minutes."]}}